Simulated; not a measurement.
{"formula": "Ga2S3", "space_group": "Cmc2_1", "property": "lattice thermal conductivity", "of": {"temperature_K": 300}, "method": {"name": "the phonons' Boltzmann equation with three-phonon, four-phonon and isotope scattering, and wave-like tunnelling between branches, on forces from r²SCAN+rVV10", "program": "The DFT code, phono3py 4.13 and FourPhonon 1.3, with our own scripts for the force constants", "known_error": "In our test of r²SCAN+rVV10 near 300 K on 14 crystals of layers or chains, and none of molecules, it was typically a factor of 1.4 from the measured value, and mostly too high."}, "notes": ["The conductivity is a mean over directions, for the perfect lattice as it is at 0 K, whether or not that survives to this temperature.", "The force constants were fitted to the forces in 142 randomly displaced supercells, with Born charges found by perturbation theory with r²SCAN.", "Across weak bonds the value is the least sure: in three layered crystals, other random supercells moved it by 11 to 24%, and the ratio of the best direction to the worst by up to 37%.", "The strongest bonds set the cubic forces' share, which says little of a loosely held atom.", "The carriers' medians are weighted by the heat that each mode carries, and that of the free path needn't be the product of the other two. These medians follow whichever modes still carry the heat, so more scattering can raise them.", "The carriers' speed along a direction is only its part that way, and the figures that name no direction are of the mean.", "Branches are counted from the lowest at each wavevector.", "The phonons' mesh has 918 wavevectors, and a listed mode's share of the heat is that of all its equivalent wavevectors together. The modes nearest Γ also stand for the longer waves that the mesh misses, so their shares, and those of the lowest frequencies, depend on the mesh.", "Tunnelling between branches is in the conductivity, and is left out of the shares of the heat and of the medians.", "An element's sites are numbered in the order in which the structure lists them.", "Wavevectors q are in the reciprocal axes of the conventional cell. After ≡ comes the shortest equivalent one.", "The remaining notes are on the crystal's structure and ground state.", "The gap in r²SCAN+rVV10 is typically 20 to 30% too narrow, by our tests."], "caution": "Some of these results are doubtful; see the notes after them.", "values": {"conductivity_W_per_m_K": 3.0, "conductivity_by_axis_W_per_m_K": {"a": 3.5, "b": 0.98, "c": 4.3}, "isotopically_pure_conductivity_W_per_m_K": 3.0, "conductivity_in_100_nm_grains_W_per_m_K": 2.0, "conductivity_by_axis_within_one_100_nm_grain_W_per_m_K": {"a": 2.7, "b": 0.52, "c": 2.8}, "frequency_below_which_heat_is_carried_in_100_nm_grains_cm-1": {"50%": 52, "90%": 155}, "percent_of_heat_by_the_lowest_three_branches_in_100_nm_grains": 64, "lattice_thermal_diffusivity_mm2_per_s": 1.6, "isochoric_heat_capacity_MJ_per_m3_K": 1.85, "heat_carriers": {"median_free_path_nm": 38, "median_speed_km_per_s": 2.6, "median_lifetime_ps": 12, "percent_of_heat_capacity_that_carries_half_the_heat": 0.61}, "heat_carriers_along_the_best_direction": {"median_speed_km_per_s": 2.5, "median_lifetime_ps": 13, "percent_of_heat_capacity_that_carries_half_the_heat": 0.29}, "heat_carriers_along_the_worst_direction": {"median_speed_km_per_s": 1.8, "median_lifetime_ps": 43, "percent_of_heat_capacity_that_carries_half_the_heat": 0.05}, "frequency_below_which_heat_is_carried_cm-1": {"50%": 41, "90%": 126}, "percent_of_heat_by_frequency_cm-1": {"0 to 20": 13, "20 to 40": 23, "40 to 60": 33, "60 to 80": 7, "80 to 100": 8, "100 to 120": 4, "120 to 140": 4, "140 to 160": 2, "160 to 180": 1, "180 to 200": 1, "over 200": 5}, "percent_of_heat_by_branch": {"1": 25, "2": 21, "3": 29, "4": 2, "5": 3, "6": 5, "7 to 30": 15}, "modes_that_carry_the_most_heat": [{"branch": 3, "at": "q = (0, 1/3, 1/9)", "equivalent_wavevectors": 4, "frequency_cm-1": 41, "speed_km_per_s": 6.2, "lifetime_ps": 25, "percent_of_heat": 5.2}, {"branch": 3, "at": "q = (0, 0, 1/9)", "equivalent_wavevectors": 2, "frequency_cm-1": 41, "speed_km_per_s": 6.4, "lifetime_ps": 28, "percent_of_heat": 3.7}, {"branch": 3, "at": "q = (0, 2/3, 1/9)", "equivalent_wavevectors": 4, "frequency_cm-1": 41, "speed_km_per_s": 5.6, "lifetime_ps": 21, "percent_of_heat": 2.7}, {"branch": 3, "at": "q = (1/17, 1/3, 1/9)", "equivalent_wavevectors": 8, "frequency_cm-1": 48, "speed_km_per_s": 5.1, "lifetime_ps": 11, "percent_of_heat": 2.6}, {"branch": 3, "at": "q = (1/17, 1/3, 0)", "equivalent_wavevectors": 4, "frequency_cm-1": 34, "speed_km_per_s": 4.8, "lifetime_ps": 17, "percent_of_heat": 2.0}, {"branch": 1, "at": "q = (1/17, 1/3, 0)", "equivalent_wavevectors": 4, "frequency_cm-1": 17, "speed_km_per_s": 2.8, "lifetime_ps": 51, "percent_of_heat": 2.0}, {"branch": 3, "at": "q = (1/17, 0, 1/9)", "equivalent_wavevectors": 4, "frequency_cm-1": 47, "speed_km_per_s": 5.4, "lifetime_ps": 13, "percent_of_heat": 1.9}, {"branch": 1, "at": "q = (0, 1/3, 1/9)", "equivalent_wavevectors": 4, "frequency_cm-1": 21, "speed_km_per_s": 2.7, "lifetime_ps": 48, "percent_of_heat": 1.8}], "heat_capacity_weighted_anharmonic_linewidth_percent_of_frequency": 3.4, "cubic_forces_at_classical_thermal_displacements_percent_of_harmonic": 16, "four_phonon_percent_of_heat_carrying_phonons_scattering": 6, "tunnelling_percent_of_conductivity": 5}, "structure": {"cell": {"a": 3.632, "b": 18.583, "c": 5.93}, "sites": [["Ga", "4a", 0, 0.1191, 0], ["Ga", "4a", 0, 0.3314, 0.0551], ["S", "4a", 0, 0.1081, 0.3742], ["S", "4a", 0, 0.2259, 0.8], ["S", "4a", 0, 0.4327, 0.3348]], "relaxed_in": "r²SCAN+rVV10", "starting_structure": "a calculated one from the Alexandria database"}, "ground_state": {"method": "r²SCAN+rVV10", "program": "dft", "energy_above_hull_meV_per_atom": 65, "magnetic_order": "none"}, "notes_on_the_results": {"notes": ["The conductivity would be 7% higher without four-phonon scattering, and unchanged in the relaxation-time approximation.", "Our own correction for the longest sound waves, which phono3py's mesh samples poorly, gives 13% of the conductivity.", "The grains' walls are taken to scatter every phonon. The conductivity in grains includes 0.16 W/(m K) of tunnelling, which was calculated again with the walls' scattering added to the modes' widths. The values by axis within one grain include tunnelling.", "Tunnelling isn't calculated again for the mean values without four-phonon scattering and with one isotope of each element, but is held at 0.16 W/(m K).", "By the fitted force constants, the lowest optical mode at Γ is 49 cm⁻¹, moving the atoms mostly along a, with 73% of its kinetic energy on Ga (48% on Ga2 and 24% on Ga1) and 27% on S (17% on S1); and the lowest mode of the waves that double the cell, at the zone-boundary point q = (1, 0, 0) ≡ (0, 1, 0), is 14 cm⁻¹, moving the atoms mostly along c, with 60% of its kinetic energy on Ga (31% on Ga2 and 29% on Ga1) and 40% on S (14% on S2 and 13% on S1). Under 40 cm⁻¹ the fit can be off by tens of cm⁻¹, and can hide a weak instability. A mode can be low because its atoms are heavy, so these shares needn't show which atom is held most loosely.", "In its harmonic spectrum, by frozen waves, a mode at Γ or on the zone's boundary is too soft, beside the calculation's noise, to be sure of its frequency or that it's real.", "The remaining notes are on the crystal's structure and ground state.", "The crystal lies 65 meV per atom above another structure of this formula, a measured one (COD 8101056) in space group Cc."]}, "run_times": {"this_property": ["Drawing of randomly displaced supercells: 2 s on 4 vCPUs (AMD EPYC).", "r²SCAN+rVV10 single point, 142 runs: from 3 s (30 atoms, 12 k-points) to 23 s (50 atoms, 24 k-points) on 16 vCPUs, summing to 26 min.", "r²SCAN+rVV10 single point, 4 runs (30 atoms, 10 k-points): 25 s each on 4 vCPUs (Intel Xeon), summing to 1.7 min.", "r²SCAN DFPT permittivity and Born charges with their ground state (10 atoms, 135 k-points, further k-points of its own for the field's response): 21 s on 16 vCPUs (Intel Xeon).", "phono3py and FourPhonon, phonon Boltzmann transport with three-phonon scattering and randomly sampled four-phonon processes, after a fit of force constants to given forces (10 atoms, 918 three-phonon q-points): 3.6 min on 16 vCPUs (Intel Xeon).", "Together these used 8.0 vCPU-hours."]}}